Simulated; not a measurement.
{"formula": "BaMgBe2Cl8", "space_group": "R-3", "property": "band gap", "method": {"name": "HSE06, without phonons or spin–orbit coupling, but for the values that name the coupling", "program": "dft"}, "notes": ["Coordinates of k are in the reciprocal axes of the conventional cell."], "values": {"band_gap_eV": 6.57, "gap_type": "indirect", "valence_top_at": "Γ", "conduction_bottom_at": "zone-boundary point k = (0, 0.5, 1)", "least_direct_gap_eV": 6.63, "least_direct_gap_at": "zone-boundary point k = (0, 0.5, 1)", "band_gap_with_spin_orbit_eV": 6.54}, "structure": {"cell": {"a": 5.972, "c": 25.728}, "sites": [["Ba", "3a", 0, 0, 0], ["Mg", "3b", 0, 0, 0.5], ["Be", "6c", 0, 0, 0.2472], ["Cl", "6c", 0, 0, 0.3257], ["Cl", "18f", 0.003, 0.3264, 0.7753]], "relaxed_in": "r²SCAN", "starting_structure": "a calculated one from the Alexandria database"}, "ground_state": {"method": "r²SCAN", "program": "dft", "energy_above_hull_meV_per_atom": 27, "band_gap_eV": 5.79, "magnetic_order": "none"}, "notes_on_the_results": {"notes": ["The gap with spin–orbit coupling is HSE06's, less the 0.03 eV that the coupling takes from the gap in r²SCAN on this structure."], "on_the_method": {"known_error": "In our tests on 19 halides to which it gave over 6 eV, HSE06 was 2 eV narrower than the measured gap on average."}}, "run_times": {"this_property": ["HSE06 single point with band energies (12 atoms, 25 k-points, bands at 4 k-points): 17 s on 16 vCPUs (Intel Xeon).", "r²SCAN+SOC single point with band energies (12 atoms, 32 k-points, with a search for the band edges over many further k-points): 9 s on 16 vCPUs (Intel Xeon).", "Together these used 6.9 vCPU-minutes.", "Of these, the runs added for a study of the band edges with spin–orbit coupling (methods run: r²SCAN+SOC) used 2.4 vCPU-minutes.", "A calculation may also rest on runs that weren't added for it."]}}